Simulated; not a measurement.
{"formula": "RuZnGe4", "space_group": "I4/mcm", "property": "orbital make-up of the electronic states", "method": {"name": "r²SCAN, with Löwdin's projections of the states", "program": "our DFT code", "known_error": "In our tests on 61 crystals, our DFT code and VASP agreed within 0.05 eV on a centre and 1 point on a share nine times in ten, but another choice of orbitals often changes a share by 10 to 60% of itself, and typically moves a centre by 0.1 eV, or by 0.3 for an early metal's d and 0.7 for a metal's p."}, "notes": ["Our DFT code projects the states on free atoms' orbitals, made orthogonal by Löwdin's method, and our own script averages over energy, so counts and shares are approximate.", "A shell's centre is the mean energy of the middle 80% of its filled states, over all its element's atoms, and its marks are the means around their 10% and 90% points. Its count includes its share of the bonds, so a formally empty shell has one too.", "In our tests against measurement (in arXiv:1505.05245 and arXiv:2007.11150), r²SCAN put the d states of Zn and Cd 1.6 to 3.2 eV too high.", "Energies are from the Fermi level, and states are counted down to −12 eV, or −17 for Zn 3d, Ge 4s and Ge 4p. A shell may have gaps between its marks, so its centre is a mean and needn't be a level. Weight in a distant band can pull a mark far out, and the centre too.", "Densities of states are of both spins, and are converged to about 5%, except beside narrow peaks and in dips. Those at the Fermi level are averaged over about 0.1 eV, so beside a steep edge they take in its tail.", "The rest of the states lies in shells that aren't named, such as most elements' outer s, or in no orbital, as between the atoms. Most metals' empty p shells aren't projected on, so their neighbours' counts and shares take in part of that weight."], "structure": {"cell": {"a": 6.2, "c": 10.139}, "sites": [["Ru", "4a", 0, 0, 0.25], ["Zn", "4c", 0, 0, 0], ["Ge", "16l", 0.1465, 0.6465, 0.1373]], "relaxed_in": "r²SCAN", "starting_structure": "a calculated one from the Alexandria database"}, "values": {"filled_shells": {"Ru 4d": {"electrons_per_atom": 7.5, "centre_eV": -3.44, "lower_mark_eV": -6.6, "upper_mark_eV": -1.8}, "Zn 3d": {"electrons_per_atom": 10.0, "centre_eV": -8.2, "lower_mark_eV": -8.7, "upper_mark_eV": -7.5}, "Ge 4s": {"electrons_per_atom": 1.5, "centre_eV": -8.92, "lower_mark_eV": -12.5, "upper_mark_eV": -3.5}, "Ge 4p": {"electrons_per_atom": 2.7, "centre_eV": -4.45, "lower_mark_eV": -10.0, "upper_mark_eV": -1.4}}, "states_at_the_fermi_level_per_eV_per_atom": 0.11, "mean_states_per_eV_per_atom_in_ranges_from_the_fermi_level": {"−1.5 to 0 eV": 0.22, "−0.3 to 0 eV": 0.08, "0 to 0.3 eV": 0.27, "0 to 1.5 eV": 0.45}, "shares_at_the_fermi_level_percent": {"Ge 4p": 42, "Ru 4d": 29, "Ge 4s": 23, "the rest": 6}, "states_at_the_fermi_level_per_eV_per_atom_of_its_element": {"Ru 4d": 0.19, "Zn 3d": 0.002, "Ge 4s": 0.039, "Ge 4p": 0.072}}, "ground_state": {"method": "r²SCAN", "program": "our DFT code", "energy_above_hull_meV_per_atom": 92, "magnetic_order": "none"}, "notes_on_the_results": {"notes": ["Within 1.5 eV of the Fermi level the density of states, per eV and atom and averaged over about 0.1 eV, is highest (0.65) at +1.30 eV. Within 1.5 eV of the Fermi level it is lowest (0.065) at −0.35 eV."]}, "run_times": {"this_property": ["Our DFT code, r²SCAN single point with density of states (12 atoms, 7×7×7 k-mesh, 13×13×13 k-mesh for the density of states): 17 s on 16 vCPUs (AMD EPYC)."]}}